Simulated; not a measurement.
{"formula": "La3TiAs5", "space_group": "P6_3/mcm", "property": "electron–phonon coupling and superconductivity", "method": {"name": "An attempt at harmonic phonons and their coupling to the electrons by linear response in r²SCAN, without spin–orbit coupling", "program": "dft", "known_error": "In our tests, several metals that have been made had an imaginary phonon in PBEsol, and of the 48 that didn't, three had one in r²SCAN."}, "structure": {"cell": {"a": 9.021, "c": 5.969}, "sites": [["La", "6g", 0.3802, 0, 0.25], ["Ti", "2b", 0, 0, 0], ["As", "4d", "1/3", "2/3", 0], ["As", "6g", 0.7593, 0, 0.25]], "relaxed_in": "r²SCAN", "starting_structure": "a calculated one from the Open Quantum Materials Database"}, "values": {"electron_phonon_coupling_lambda": null, "superconducting_temperature_K": null}, "ground_state": {"method": "r²SCAN", "program": "dft", "energy_above_hull_meV_per_atom": 23, "magnetic_order": "none"}, "notes_on_the_results": {"notes": ["No value is given. In r²SCAN it has an imaginary harmonic phonon, of 6.0i meV at Γ. The crystal may distort, or be held by its atoms' own motion, or the functional may be wrong. In that phonon, As has 76% of the atoms' mean square displacement and La 24%. That displacement is 71% along c and 29% in the plane of a and b. Of the mean square motion between As and its nearest neighbours (La, As and Ti), 52% is along the bonds and the rest across them."]}, "run_times": {"this_property": ["r²SCAN single point (18 atoms, 36 k-points): 14 s on 4 vCPUs (AMD EPYC).", "r²SCAN single point (18 atoms, 324 k-points): 14 s on 16 vCPUs (AMD EPYC).", "r²SCAN relaxation (18 atoms, 112 k-points, 4 steps): 11 s on 16 vCPUs (AMD EPYC).", "r²SCAN DFPT electron–phonon coupling with its ground state, Boltzmann resistivity and Eliashberg equations, stopped early after an imaginary phonon (18 atoms, 6×6×6 k-mesh, 2×2×2 q-mesh): 7.8 min on 60 vCPUs (Intel Xeon).", "Together these used 8.0 vCPU-hours."]}}